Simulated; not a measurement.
{"title": "NH₃(g) → NH₂* + H*, at an adatom and the nearest rest atom (bare In and bare N) on InN(000-1)-2×2 with In adatoms", "sort": "dissociative adsorption", "process": "epitaxy on InN from the vapour, or its doping, pretreatment or contamination", "equation": "NH₃(g) → NH₂* + H*", "surface": "InN(000-1)-2×2 with In adatoms: the face that ends in N, with one adatom over a hollow and one rest atom in each 2×2 unit. It is clean. The site is an adatom and the nearest rest atom (In and N), which are bare. In the equation, * marks a group on the surface.", "molecules": ["ammonia"], "series": [{"series": "dissociative adsorption, as the crystal changes (reaction: NH₃(g) → NH₂* + H*; face: (000-1)-2×2 with metal adatoms; cover of the other sites: none; site: an adatom and the nearest rest atom)", "what_changes": "the crystal", "here": "InN, at an adatom and the nearest rest atom (bare In and bare N)"}, {"series": "dissociative adsorption, as the face changes (reaction: NH₃(g) → NH₂* + H*; crystal: InN; cover of the other sites: none)", "what_changes": "the face", "here": "(000-1)-2×2 with metal adatoms, at an adatom and the nearest rest atom (bare In and bare N)"}, {"series": "dissociative adsorption, as the reaction changes (crystal: InN; face: (000-1)-2×2 with metal adatoms; cover of the other sites: none; at an adatom and the nearest rest atom (bare In and bare N))", "what_changes": "the reaction", "here": "NH₃(g) → NH₂* + H*"}], "method": {"slab": "The slab has 8 atomic layers, and was built at the bulk's r²SCAN+rVV10 lattice constants. Its lowest two layers are held, as is the underside's ending of H on three dangling bonds in four and NH₃ on the fourth. The top's reconstruction and cover were chosen, and weren't tested against others. For this record DFT relaxed all but the 45 held atoms of the slab's 120 (In₅₁N₅₁H₁₈), in a periodic cell of 12.25 by 12.25 Å at 120° (1.30 nm²) that is 27.5 Å high.", "dft": "Plane-wave PAW DFT in our DFT code, with a cutoff of 510 eV (around which the plane waves fade out), a 2×2 mesh of k-points shifted from Γ by 0.5 and 0.5 of a step, Gaussian smearing of 0.02 eV and a dipole correction. Each gas is one molecule in a box, at the same cutoff. Structures were converged on r²SCAN+rVV10's own forces, to 0.03 eV/Å unless a doubt says otherwise, by our optimiser, in which a learned potential only chooses the next point. Each energy is then a single point with a search for lower electronic states, magnetic ones included. The values in HSE06-D3(BJ), rev-vdW-DF2 and RPBE are such single points on r²SCAN+rVV10's structures, and not those methods' own minima or saddles. RPBE has no dispersion term, so can put a state that dispersion binds, as it does a large adsorbed molecule, far too high.", "search": "Paths were searched with the potential PET-MAD (PET-MAD-S 1.6, learned from r²SCAN without spin), with D3(BJ) added. From 2 choices of reacting atoms it relaxed 95 poses with the bonds half made, tried to climb from 3 of them to saddles, and drove the bonds from 10 other starts, and found 8 paths, repeats included. The choices were of these sorts: NH₂ goes to the In adatom and H to the N rest atom; NH₂ goes to the N rest atom and H to the In adatom. One of the lowest paths was then tried in DFT. Each saddle has a negative curvature in DFT, and was followed down on both sides. A lower path, or another reaction altogether, may exist. Any barrier between the gas and the path's start wasn't searched for in DFT.", "zero_point_terms": "They are harmonic, from the vibrations of 12 atoms at and around the reacting bonds, with all the others held. Each is for r²SCAN+rVV10's own states, and needn't suit a method whose value is between others.", "warnings": "The optimiser's points go through the program's interface for dynamics, which can warn of a trajectory's energy whenever the search jumps to an unrelated structure. A real change of electronic state at a given structure shows against its single point, and is then listed as a doubt."}, "known_errors": ["This sort of step missed our check against measurements. Against 3 measured activation energies of hydrides' and HCl's sticking on Si(001) and Ge(001), with zero-point terms added and the lowest of our mechanisms for each, r²SCAN+rVV10 was off by 0.33 eV on average (98% of their mean size), and too low in each. On the same structures the error was 0.26 eV (77%) in HSE06-D3(BJ), 0.21 eV (62%) in rev-vdW-DF2, 0.19 eV (57%) in RPBE. An apparent activation energy of sticking is only a rough measure of the saddle's energy from the gas.", "In 94 random steps of this kind, a second search with two to four times the tries found a path more than 0.1 eV lower, or one with no barrier, in 6, where barriers averaged 1.0 eV. Six slower ones hadn't ended, and neither search can find a mechanism that wasn't among its routes.", "On our structures, mostly of non-metals, VASP's single points repeated 133 of r²SCAN+rVV10's barriers to 0.008 eV on average (1% of their mean size), and 159 reaction energies to 0.012 eV (1%). A finer k-mesh moved such values by under 0.01 eV on average (under 1%), and by 0.17 eV at most.", "Energies are electronic ones, extrapolated to no smearing, with no zero-point, thermal or entropy terms and no spin–orbit coupling. They hold for this slab and coverage, and the slab's size wasn't varied for this case."], "reacting_bonds": {"site_and_mechanism": "NH₂ goes to the In adatom and H to the N rest atom", "bonds_to_form": ["N121–In119", "H122–N3"], "bonds_to_break": ["N121–H122"]}, "outcome": "One saddle was found on the path.", "values": [{"quantity": "barrier", "definition": "The energy of the saddle less that of the path's start.", "eV": {"r²SCAN+rVV10": 0.15, "HSE06-D3(BJ)": 0.17, "rev-vdW-DF2": 0.12, "RPBE": 0.17}, "agreement": "The slab's 3 methods with dispersion span 0.05 eV, or 33% of r²SCAN+rVV10's value.", "zero_point_term_to_add_eV": {"r²SCAN+rVV10": -0.14}}, {"quantity": "saddle's energy from the gas", "definition": "The energy of the saddle less that of the reactants apart. It's negative where the saddle lies below the gas's level.", "eV": {"r²SCAN+rVV10": -1.02, "HSE06-D3(BJ)": -1.03, "rev-vdW-DF2": -0.89, "RPBE": -0.44}, "agreement": "The slab's 3 methods with dispersion agree on the sign, and span 0.14 eV, or 14% of r²SCAN+rVV10's value. RPBE, without dispersion, has the same sign as r²SCAN+rVV10.", "zero_point_term_to_add_eV": {"r²SCAN+rVV10": -0.04}}, {"quantity": "reverse barrier", "definition": "The energy of the saddle less that of the path's end.", "eV": {"r²SCAN+rVV10": 1.43, "HSE06-D3(BJ)": 1.63, "rev-vdW-DF2": 1.28, "RPBE": 1.56}, "agreement": "The slab's 3 methods with dispersion span 0.35 eV, or 24% of r²SCAN+rVV10's value.", "zero_point_term_to_add_eV": {"r²SCAN+rVV10": -0.09}}, {"quantity": "adsorption energy", "definition": "The energy of the path's start less that of the reactants apart. It's negative where the gas binds, before it reacts. Only places near the reacting sites were searched.", "eV": {"r²SCAN+rVV10": -1.18, "HSE06-D3(BJ)": -1.2, "rev-vdW-DF2": -1.01, "RPBE": -0.61}, "agreement": "The slab's 3 methods with dispersion agree on the sign, and span 0.19 eV, or 16% of r²SCAN+rVV10's value. RPBE, without dispersion, has the same sign as r²SCAN+rVV10.", "zero_point_term_to_add_eV": {"r²SCAN+rVV10": 0.1}}, {"quantity": "reaction energy", "definition": "The energy of the path's end less that of the reactants apart. It's negative where the step releases energy. The product is the minimum in which this path ends, and may not be the lowest.", "eV": {"r²SCAN+rVV10": -2.45, "HSE06-D3(BJ)": -2.66, "rev-vdW-DF2": -2.16, "RPBE": -2.0}, "agreement": "The slab's 3 methods with dispersion agree on the sign, and span 0.50 eV, or 20% of r²SCAN+rVV10's value. RPBE, without dispersion, has the same sign as r²SCAN+rVV10.", "zero_point_term_to_add_eV": {"r²SCAN+rVV10": 0.06}}], "rate_constants": {"about": "log₁₀ of rates in s⁻¹ over one saddle at one site, by harmonic transition-state theory. Each takes its method's energies, and r²SCAN+rVV10's quantum vibrations of the atoms that the zero-point terms cover, with those under 50 cm⁻¹ raised to that. The spread is that of the methods with dispersion. It isn't the whole error, since tunnelling, other paths, anharmonic motion and the other atoms' entropy are left out. None is given where a barrier is too low for the theory, or from a molecule that the method binds by under 3kT. They haven't been checked against measurements, and aren't rates of growth or etching.", "tables": [{"of": "From the path's start over the saddle. The molecule can desorb instead, so this doesn't rank gases by how readily they react.", "rates": [{"celsius": 400, "log10_per_second": {"r²SCAN+rVV10": null, "HSE06-D3(BJ)": 12.1, "rev-vdW-DF2": null, "RPBE": 12.1}}, {"celsius": 550, "log10_per_second": {"r²SCAN+rVV10": null, "HSE06-D3(BJ)": 12.2, "rev-vdW-DF2": null, "RPBE": 12.2}}, {"celsius": 700, "log10_per_second": {"r²SCAN+rVV10": null, "HSE06-D3(BJ)": 12.3, "rev-vdW-DF2": null, "RPBE": 12.3}}]}, {"of": "Backwards from the path's end over the saddle.", "rates": [{"celsius": 400, "log10_per_second": {"r²SCAN+rVV10": 1.8, "HSE06-D3(BJ)": 0.3, "rev-vdW-DF2": 3.0, "RPBE": 0.8}, "spread_in_decades": 2.7}, {"celsius": 550, "log10_per_second": {"r²SCAN+rVV10": 3.6, "HSE06-D3(BJ)": 2.4, "rev-vdW-DF2": 4.6, "RPBE": 2.8}, "spread_in_decades": 2.2}, {"celsius": 700, "log10_per_second": {"r²SCAN+rVV10": 4.9, "HSE06-D3(BJ)": 3.9, "rev-vdW-DF2": 5.7, "RPBE": 4.2}, "spread_in_decades": 1.8}]}]}, "states": {"about": "All of these are r²SCAN+rVV10's, unless a key names another method. An atom's number is its place in the cell, and a bonded neighbour is any atom within about 1.3 times the sum of the covalent radii, which at a saddle can be a mere contact. Energies count from the surface before the step, with any arriving gas far away. An imaginary wavenumber is from DFT's curvature along a direction that the optimiser's model gave, so its size is a lower limit. Stiff vibrations are the harmonic ones above 1300 cm⁻¹, of the atoms around the reacting bonds alone. A slab's gap and edges are those of the whole thin slab at its k-points, surface states and underside included, so they aren't the material's own. Those points omit Γ, so they can overstate even the slab's gap, and serve only to compare states. Where a molecule has no bound empty level, its LUMO is a state of its box. The dipole is the whole cell's, and is positive where its positive end is on top.", "in_order": [{"state": "the surface before the step", "is": "a minimum", "bonded_neighbours_Å": {"N3": "In15 2.07, In17 2.07, In13 2.07", "In119": "N10 2.21, N6 2.21, N7 2.21"}, "bader_charges_e": {"N3": -1.46, "In119": 1.24}, "gap_eV": {"r²SCAN+rVV10": 0.55, "HSE06-D3(BJ)": 0.95}, "band_edges_from_the_vacuum_eV": {"r²SCAN+rVV10": {"highest_filled": -4.68, "lowest_empty": -4.13}, "HSE06-D3(BJ)": {"highest_filled": -4.74, "lowest_empty": -3.79}}, "dipole_e_Å": -0.01}, {"state": "the arriving gas", "is": "a molecule of NH₃", "lengths_Å": {"N121–H122": 1.01}, "stiff_vibrations_per_cm": [1670, 1671, 3473, 3592, 3595], "bonded_neighbours_Å": {"N121": "H122 1.01, H123 1.01, H124 1.01", "H122": "N121 1.01"}, "bader_charges_e": {"N121": -1.05, "H122": 0.35}, "homo_lumo_gap_eV": {"r²SCAN+rVV10": 6.23, "HSE06-D3(BJ)": 6.76}}, {"state": "the path's start", "is": "a minimum", "energy_eV": -1.18, "lengths_Å": {"N121–In119": 2.34, "H122–N3": 2.06, "N121–H122": 1.05}, "stiff_vibrations_per_cm": [1626, 1653, 2919, 3486, 3572], "bonded_neighbours_Å": {"N3": "In15 2.10, In13 2.10, In17 2.10", "In119": "N6 2.20, N7 2.20, N10 2.26, N121 2.34", "N121": "H123 1.01, H124 1.01, H122 1.05, In119 2.34", "H122": "N121 1.05"}, "bader_charges_e": {"N3": -1.48, "In119": 1.45, "N121": -1.15, "H122": 0.47, "sum over the atoms from the gas": 0.1}, "gap_eV": {"r²SCAN+rVV10": 0.54, "HSE06-D3(BJ)": 0.95}, "dipole_e_Å": 0.43}, {"state": "the saddle", "is": "a saddle", "energy_eV": -1.02, "lengths_Å": {"N121–In119": 2.27, "H122–N3": 1.41, "N121–H122": 1.26}, "angles_deg": {"H122–N121–In119": 106, "N121–H122–N3": 171}, "imaginary_wavenumber_per_cm": 1151, "stiff_vibrations_per_cm": [1420, 1536, 1575, 3446, 3541], "bonded_neighbours_Å": {"N3": "In15 2.12, In13 2.12, In17 2.12", "In119": "N7 2.21, N6 2.21, N121 2.27, N10 2.37", "N121": "H124 1.02, H123 1.02, H122 1.26, In119 2.27", "H122": "N121 1.26"}, "bader_charges_e": {"N3": -1.48, "In119": 1.43, "N121": -1.17, "H122": 0.49, "sum over the atoms from the gas": 0.04}, "gap_eV": {"r²SCAN+rVV10": 0.5, "HSE06-D3(BJ)": 0.95}, "dipole_e_Å": 0.23}, {"state": "the path's end", "is": "a minimum", "energy_eV": -2.45, "lengths_Å": {"N121–In119": 2.06, "H122–N3": 1.02, "N121–H122": 4.59}, "stiff_vibrations_per_cm": [1548, 3452, 3466, 3554], "bonded_neighbours_Å": {"N3": "H122 1.02, In13 2.13, In15 2.13, In17 2.15", "In119": "N121 2.06, N10 2.29, N6 2.29, N7 2.29", "N121": "H124 1.02, H123 1.02, In119 2.06", "H122": "N3 1.02"}, "bader_charges_e": {"N3": -1.42, "In119": 1.55, "N121": -1.19, "H122": 0.36, "sum over the atoms from the gas": -0.15}, "gap_eV": {"r²SCAN+rVV10": 0.5, "HSE06-D3(BJ)": 0.97}, "dipole_e_Å": -0.16}]}, "structures": {"about": "Positions in Å of the reacting groups and the atoms that hold them, with the vacuum along +z. The slab is periodic in its plane, so two bonded atoms may be printed a cell apart. The minima and saddles are r²SCAN+rVV10's.", "the path's start": "N3 1.06 1.84 17.77; N6 4.00 3.65 17.70; N7 1.16 5.29 17.70; N10 3.97 6.88 17.84; In13 1.97 0.14 16.95; In15 -0.87 1.77 16.95; In17 1.99 3.45 16.80; In119 2.98 5.17 18.93; N121 2.01 3.48 20.23; H122 1.65 2.85 19.47; H123 1.22 3.76 20.80; H124 2.65 2.94 20.80", "the saddle": "N3 1.08 1.88 17.76; N6 4.00 3.63 17.65; N7 1.14 5.28 17.65; N10 3.96 6.85 17.88; In13 1.98 0.13 16.97; In15 -0.88 1.78 16.97; In17 2.01 3.48 16.72; In119 2.90 5.03 18.96; N121 1.88 3.24 19.91; H122 1.46 2.52 18.96; H123 1.08 3.47 20.50; H124 2.50 2.66 20.48", "the path's end": "N3 1.03 1.78 17.56; N6 3.99 3.68 17.81; N7 1.19 5.30 17.81; N10 4.00 6.92 17.80; In13 2.02 0.03 16.87; In15 -0.99 1.76 16.87; In17 2.05 3.55 16.88; In119 3.06 5.31 19.12; N121 2.93 5.07 21.16; H122 1.03 1.78 18.58; H123 2.44 5.87 21.57; H124 3.85 5.07 21.57"}, "run_times": ["relaxations with the learned potential PET-MAD and D3(BJ) (120 atoms): 22 s on 8 vCPUs (Intel Xeon).", "search for the step's paths with the learned potential PET-MAD and D3(BJ) (124 atoms): 2,189 s on 16 vCPUs (Intel Xeon).", "r²SCAN+rVV10 relaxation in our DFT code, with the learned potential PET-MAD choosing the steps, 2 runs (120 to 124 atoms): 111 to 134 s each on 16 vCPUs (Intel Xeon).", "r²SCAN+rVV10 single point in our DFT code, with a search for lower electronic states, 5 runs (120 to 124 atoms): 339 to 701 s each on 16 vCPUs (AMD EPYC 9755, Intel Xeon, Intel Xeon 6975P-C).", "r²SCAN+rVV10 relaxation of a molecule in our DFT code, with the learned potential PET-MAD choosing the steps (4 atoms): 12 s on 8 vCPUs (AMD EPYC).", "r²SCAN+rVV10 single point of a molecule in our DFT code, with a search for lower electronic states (4 atoms): 13 s on 8 vCPUs (AMD EPYC).", "r²SCAN+rVV10 search for saddles and their ends in our DFT code, with the learned potential PET-MAD choosing the steps (124 atoms): 577 s on 16 vCPUs (AMD EPYC).", "rev-vdW-DF2 single point of a molecule in our DFT code, with a search for lower electronic states (4 atoms): 10 s on 8 vCPUs (AMD EPYC).", "RPBE single point of a molecule in our DFT code, with a search for lower electronic states (4 atoms): 6 s on 8 vCPUs (AMD EPYC).", "HSE06-D3(BJ) single point of a molecule in our DFT code, with a search for lower electronic states (4 atoms): 11 s on 8 vCPUs (AMD EPYC).", "rev-vdW-DF2 single point in our DFT code, with a search for lower electronic states (120 atoms): 331 s on 16 vCPUs (AMD EPYC 9755).", "RPBE single point in our DFT code, with a search for lower electronic states (120 atoms): 250 s on 16 vCPUs (AMD EPYC 9755).", "HSE06-D3(BJ) single point in our DFT code, with a search for lower electronic states (120 atoms): 28 s on one H100.", "rev-vdW-DF2 single points on 3 structures in our DFT code, with a search for lower electronic states (124 atoms): 846 s on 16 vCPUs (AMD EPYC 9755).", "RPBE single points on 3 structures in our DFT code, with a search for lower electronic states (124 atoms): 969 s on 16 vCPUs (Intel Xeon).", "HSE06-D3(BJ) single points on 3 structures in our DFT code, with a search for lower electronic states (124 atoms): 78 s on one H100.", "r²SCAN+rVV10 force constants by finite differences in our DFT code, 4 runs (120 to 124 atoms): 1,480 to 3,867 s each on 16 vCPUs (AMD EPYC 9755, Intel Xeon, Intel Xeon 6975P-C).", "r²SCAN+rVV10 force constants by finite differences in our DFT code (4 atoms): 40 s on 8 vCPUs (AMD EPYC)."]}